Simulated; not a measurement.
{"subject": "Diffusion of one Re adatom on monolayer 1T-PtS₂", "series": ["Adatoms on monolayer 1T-PtS₂, in which the adatom changes", "Re adatoms on free-standing monolayers, in which the monolayer changes"], "substrate": "The cell has Pt₁₆S₃₂ and one adatom, in 14.09 × 14.09 Å at 60°, and is 18.0 Å high. The sheet is free-standing, with no atom held, and its unstrained r²SCAN+rVV10 lattice constant is 3.523 Å. The clean slab was relaxed in each semilocal method, also from one random shake, which found nothing lower by over 0.02 eV.", "method": {"r²SCAN+rVV10": "Plane-wave PAW in the DFT code, with a cutoff of 570 eV (the middle of a smooth one), 2 × 2 k-points centred on Γ, Gaussian smearing of 0.01 eV extrapolated to zero, and a dipole correction. Spin is collinear, with a free moment. Each site and saddle is converged to 0.03 eV/Å on DFT's own forces, and each saddle's DFT curvature along its path is negative or nearly zero, unless a doubt says otherwise. Forces had an SCF tolerance of 1e-6 eV an atom, which is looser than the default. Each energy had the default, and the program's search for lower electronic states.", "rev-vdW-DF2": "Converged in the same way at its own lattice constant (+0.8%), with a cutoff of 420 eV. r²SCAN+rVV10's points didn't give its barriers, so it had a search of its own, from those paths.", "PBEsol": "Converged in the same way at its own lattice constant (+0.3%), with a cutoff of 420 eV. Its points began at r²SCAN+rVV10's, and it had no search of its own for other sites or paths.", "HSE06+D3(BJ)": "Single points on r²SCAN+rVV10's structures, at 420 eV, with the search for lower electronic states. D3 has its published weights, under which its coefficients can jump along a path, so the barriers are HSE06's without it. Only each route's highest saddle was repeated.", "search": "The learned potential PET-MAD-S v1.6.0 and then PET-OMat-S v1.0.0, corrected to this case's 133 r²SCAN+rVV10 points, proposed the structures. From 8 unlike places it found 5 sites and traced 16 paths between sites. Exchange with the surface's atoms isn't covered. Every energy here is DFT's, but which sites a saddle joins, and the stability of each point in other directions, rest on that corrected potential.", "left_out": "The energies have no zero-point or thermal part, and no spin–orbit coupling. The cell is neutral, and the surface has no defects but those named."}, "known_errors": ["Against 87 measured barriers on flat faces, mostly of metals, r²SCAN+rVV10's median error is 26% (0.08 eV), more often too high than too low, which misses our mark of 20%. Between cases that share an adatom or a substrate and differ by over 0.1 eV, it has the right order in 169 of 186 pairs, with a mean error of 47% of the mean difference. The measurements have errors too, and those of different laboratories sometimes differ severalfold. Only 9 of them aren't on metals (Ge(001), Si(001), TiO2(110), graphene), and there the median error is 31% (0.09 eV), or 26% in PBEsol.", "Against 26 measured adsorption energies of metal atoms, nearly all on metals, r²SCAN+rVV10's median error is 26% (0.53 eV; always guessing the measured median gives 15%), and it binds too strongly in 21. That misses our mark of 10%.", "A harder search from other starts, begun on another potential, was made for 10 random cases of this sort. It changed 1 of 8 barriers by over 0.03 eV (+0.03 eV), and 1 more had a value in only one of the searches. Rearranged structures are only met by chance, and it met one over 0.1 eV below the usual search's lowest in none of those cases. In one its lowest site was 0.4 eV (15%) higher.", "In 5 random cases on sheets, a wider cell changed barriers by a mean of 0.01 eV (2% of their mean size) and at most 0.02 eV, and adsorption energies by a mean of 0.03 eV (1% of their mean size) and at most 0.08 eV. In 1 case the larger cell gave no barrier."], "meanings": "An adsorption energy is from the clean slab and the free atom, and is negative where the atom binds. A barrier for hopping is the highest saddle on the lowest route that was found from the adatom's lowest site to a copy of it, less that site's energy. A structure counts as rearranged, and not as a site, if an atom of the slab has left its place, or if the adatom lies over 2 Å below where it would touch the slab from above (by covalent radii).", "doubts": ["Some of these results are doubtful; see the notes after them."], "energies_eV": {"adsorption energy": {"r²SCAN+rVV10": -3.305, "rev-vdW-DF2": -3.528, "HSE06+D3(BJ)": -2.725}, "adsorption energy in the rearranged structure": {"r²SCAN+rVV10": -5.005}}, "not_found": ["PBEsol lacks a value where it didn't converge on such a point near the leading method's.", "PBEsol lacks a value where the adatom sank beneath the surface as it was relaxed from the leading method's site.", "rev-vdW-DF2 has no barrier for hopping in the easiest direction, as its search ended with no route whose site and highest saddle it had both matched to converged ones.", "The barrier for hopping in the easiest direction isn't given in r²SCAN+rVV10, as an earlier round of the search had converged a lower route, and which is right wasn't settled.", "The barrier for hopping in the easiest direction isn't given in HSE06, as an earlier round of the search had converged a lower route, and which is right wasn't settled."], "agreement_between_methods": ["The adsorption energy spans 0.803 eV among these 3 methods, or 25% of their mean size.", "They agree on the sign of each energy that more than one of them gives."], "sites_and_saddles_in_r²SCAN+rVV10": {"lowest site": {"nearest_neighbours_A": "1 S at 2.18, 2 S at 2.21", "height_over_the_clean_slab's_outermost_atom_A": 0.7, "most_displaced_atom_of_the_slab": "Pt, by 1.09 Å, with its neighbours 2 S at 2.25, 1 S at 2.29, 1 S at 2.94, 1 Re at 3.01 Å", "adatom's_Bader_charge_e": 0.93, "adatom's_Hirshfeld_moment_muB": 0.96, "cell's_moment_muB": 1.0, "highest_filled_and_lowest_empty_level_at_the_sampled_k_points_from_the_vacuum_eV": {"r²SCAN+rVV10": [-5.41, -4.93], "HSE06+D3(BJ)": [-5.53, -4.65]}, "atoms_around_the_adatom_A": "Re 0.00 0.00 0.00; S 0.00 -2.08 -0.66; S 1.87 1.06 -0.51; S -1.87 1.06 -0.51; Pt 0.00 -0.29 -3.00; S 0.00 1.98 -3.28; Pt 1.75 2.99 -1.95; Pt -1.75 2.99 -1.95; Pt -1.79 -2.99 -2.01; Pt 1.79 -2.99 -2.01; Pt -3.60 0.02 -1.83; Pt 3.60 0.02 -1.83; S -2.12 -0.99 -3.31; S 2.12 -0.99 -3.31; S 0.00 4.02 -0.73; S -3.53 -2.06 -0.67; S 3.53 -2.06 -0.67"}, "saddle of the hop, whose barrier isn't given": {"place": "the site above a chalcogen of the lower plane", "nearest_neighbours_A": "1 S at 2.24, 1 S at 2.27, 1 S at 2.29, 1 Pt at 2.96", "height_over_the_clean_slab's_outermost_atom_A": 1.05, "most_displaced_atom_of_the_slab": "S, by 0.35 Å", "adatom's_Bader_charge_e": 0.85, "adatom's_Hirshfeld_moment_muB": 2.72, "cell's_moment_muB": 3.5, "highest_filled_and_lowest_empty_level_at_the_sampled_k_points_from_the_vacuum_eV": {"HSE06+D3(BJ)": [-5.16, -4.87]}, "adatom's_rough_share_of_the_motion_along_the_path": 0.15, "atoms_around_the_adatom_A": "Re 0.00 0.00 0.00; S 1.73 -1.20 -0.76; S -0.08 2.09 -0.88; S -1.87 -1.03 -0.83; Pt 1.68 1.05 -2.20; Pt -0.09 -2.08 -2.19; Pt -1.86 1.03 -2.20; S -0.07 -0.01 -3.41; S 3.47 2.07 -1.04"}, "other site 1": {"energy_over_the_lowest_site_eV": 2.145, "place": "the site above S", "nearest_neighbours_A": "1 S at 2.11", "height_over_the_clean_slab's_outermost_atom_A": 2.08, "most_displaced_atom_of_the_slab": "S, by 0.07 Å", "adatom's_Bader_charge_e": 0.5, "adatom's_Hirshfeld_moment_muB": 3.39, "cell's_moment_muB": 3.0, "highest_filled_and_lowest_empty_level_at_the_sampled_k_points_from_the_vacuum_eV": {"r²SCAN+rVV10": [-4.87, -4.24]}, "atoms_around_the_adatom_A": "Re 0.00 0.00 0.00; S -0.03 0.02 -2.11; Pt 1.74 -1.00 -3.34; Pt -1.80 -1.00 -3.34; Pt -0.03 2.06 -3.34; S 1.73 -3.02 -2.08; S 3.49 0.02 -2.08; S -1.79 -3.03 -2.08; S 1.73 3.07 -2.08; S -3.55 0.02 -2.08; S -1.79 3.07 -2.08"}, "rearranged structure": {"energy_over_the_lowest_site_eV": -1.7, "nearest_neighbours_A": "1 S at 2.08, 2 Pt at 2.43, 1 Pt at 2.48", "height_over_the_clean_slab's_outermost_atom_A": 0.02, "most_displaced_atom_of_the_slab": "S, by 2.08 Å, with its neighbours 1 Re at 2.08 Å", "adatom's_Bader_charge_e": 1.1, "adatom's_Hirshfeld_moment_muB": 0.88, "cell's_moment_muB": 1.0, "highest_filled_and_lowest_empty_level_at_the_sampled_k_points_from_the_vacuum_eV": {"r²SCAN+rVV10": [-5.87, -5.17]}, "atoms_around_the_adatom_A": "Re 0.00 0.00 0.00; S -0.33 -0.19 2.04; Pt -0.09 2.08 -1.24; Pt 1.76 -1.12 -1.24; Pt -1.87 -1.08 -1.23; S 1.66 0.96 -2.46; S -0.06 -2.06 -2.46; S -1.82 0.98 -2.46; S 1.70 3.07 -0.03; S 3.51 -0.06 -0.03; S 1.75 -3.15 -0.04; S -1.85 3.09 -0.04; S -1.85 -3.12 -0.02; S -3.63 -0.04 -0.02; Pt 3.46 2.00 -1.28"}}, "in_the_other_searches": {"rev-vdW-DF2": {"lowest site": {"nearest_neighbours_A": "1 S at 2.26, 2 S at 2.29, 1 S at 2.31, 2 Pt at 2.71, 1 Pt at 2.72", "size_of_the_adatom's_moment_muB": 0.46}}}, "clean_surface": {"band_edges_on_a_Γ_centred_3x3_mesh_from_the_vacuum_eV": {"r²SCAN+rVV10": [-6.68, -4.6], "HSE06+D3(BJ)": [-7.04, -4.33]}, "the_same_at_the_k_points_of_the_adatom's_runs,_which_can_miss_the_edges": {"r²SCAN+rVV10": [-6.68, -4.6], "HSE06+D3(BJ)": [-7.08, -4.33]}}, "free_atom": {"moment_muB": {"r²SCAN+rVV10": 5.0, "rev-vdW-DF2": 5.0, "PBEsol": 5.0, "HSE06+D3(BJ)": 5.0}}, "notes_on_the_results": {"doubts": ["In rev-vdW-DF2 another search's lowest site relaxed into a rearranged structure, 1.72 eV under its own. So its barriers are those of a metastable adatom.", "The search in r²SCAN+rVV10 ended with a site or path that DFT hadn't converged and that might change a barrier.", "The search met a structure in which the atom has gone beneath the surface, or displaced or reacted with its atoms, and which is 1.70 eV lower in r²SCAN+rVV10 and 1.72 eV lower in rev-vdW-DF2. So any barriers are those of a metastable adatom, and the barrier to that structure, which wasn't calculated, may be lower.", "In r²SCAN+rVV10 a path between sites that is lower than the hop leads down into a rearranged structure, on the corrected potential. It wasn't counted as a hop, so the atom may well sink or react before it hops, and no rates are given.", "In r²SCAN+rVV10 the saddle of the hop has partly filled or nearly touching levels, so the energy and moment there may depend on the cell and the k-mesh, and no polaron was sought.", "For the saddle of the hop, the program warned in HSE06+D3(BJ) of changed filling.", "In r²SCAN+rVV10 and HSE06+D3(BJ) the spin differs between a site and its saddle. The barrier assumes that it changes freely, and a crossing of the two states elsewhere on the path could lie higher."]}, "run_times": ["r²SCAN+rVV10 scan of a sheet's lattice constant in the DFT code (3 atoms): 19 s on 8 vCPUs (AMD EPYC).", "r²SCAN+rVV10 relaxation of a clean slab (48 atoms): 124 s on 16 vCPUs (AMD EPYC).", "search for sites and paths on the learned potential PET-MAD-S v1.6.0 (49 atoms): 305 s on 8 vCPUs (AMD EPYC).", "r²SCAN+rVV10 single points that steer the search in the DFT code, 10 runs (49 atoms): 13 to 25 s each on one H100.", "search for sites and paths on the learned potential PET-OMat-S v1.0.0, corrected to the DFT points so far, 17 runs (49 atoms): 344 to 11,094 s each on 8 vCPUs (AMD EPYC, Intel Xeon).", "search for sites and paths on the learned potential PET-OMat-S v1.0.0, corrected to the DFT points so far (49 atoms): 309 s on 16 vCPUs (AMD EPYC).", "r²SCAN+rVV10 points that settle a minimum, and its search for lower states, in the DFT code, 10 runs (49 atoms): 31 to 99 s each on one H100.", "r²SCAN+rVV10 points that settle a saddle, and its search for lower states, in the DFT code, 6 runs (49 atoms): 81 to 123 s each on one H100.", "r²SCAN+rVV10 single point of a clean slab, with the search for lower states, in the DFT code (48 atoms): 245 s on 16 vCPUs (AMD EPYC 9755).", "r²SCAN+rVV10 states of a free atom in the DFT code (1 atoms): 43 s on 8 vCPUs (AMD EPYC).", "r²SCAN+rVV10 single point of a clean slab, for its band edges, in the DFT code (48 atoms): 8 s on one H100.", "rev-vdW-DF2 scan of a sheet's lattice constant in the DFT code (3 atoms): 51 s on 8 vCPUs (Intel Xeon).", "rev-vdW-DF2 relaxation of a clean slab, 2 runs (48 atoms): 15 to 245 s each on 16 vCPUs (Intel Xeon).", "rev-vdW-DF2 single point of a clean slab, with the search for lower states, in the DFT code (48 atoms): 75 s on 16 vCPUs (AMD EPYC 9755).", "rev-vdW-DF2 states of a free atom in the DFT code (1 atoms): 17 s on 8 vCPUs (AMD EPYC).", "rev-vdW-DF2 points that settle a minimum, and its search for lower states, in the DFT code, 5 runs (49 atoms): 41 to 71 s each on one H100.", "rev-vdW-DF2 points that settle a saddle, and its search for lower states, in the DFT code, 3 runs (49 atoms): 42 to 73 s each on one H100.", "rev-vdW-DF2 single points that steer the search in the DFT code, 4 runs (49 atoms): 15 to 21 s each on one H100.", "PBEsol scan of a sheet's lattice constant in the DFT code (3 atoms): 34 s on 8 vCPUs (Intel Xeon).", "PBEsol relaxation of a clean slab, 2 runs (48 atoms): 13 to 53 s each on 16 vCPUs (AMD EPYC, Intel Xeon).", "PBEsol single point of a clean slab, with the search for lower states, in the DFT code (48 atoms): 61 s on 16 vCPUs (AMD EPYC 9755).", "PBEsol states of a free atom in the DFT code (1 atoms): 11 s on 8 vCPUs (AMD EPYC).", "PBEsol points that settle a minimum, and its search for lower states, in the DFT code, 5 runs (49 atoms): 31 to 65 s each on one H100.", "PBEsol points that settle a saddle, and its search for lower states, in the DFT code, 2 runs (49 atoms): 37 to 45 s each on one H100.", "PBEsol single points that steer the search in the DFT code, 6 runs (49 atoms): 12 to 24 s each on one H100.", "HSE06+D3(BJ) single point of a clean slab, with the search for lower states, in the DFT code (48 atoms): 33 s on one H100.", "HSE06+D3(BJ) states of a free atom in the DFT code (1 atoms): 40 s on 8 vCPUs (AMD EPYC 9755).", "HSE06+D3(BJ) single point of a clean slab, for its band edges, in the DFT code (48 atoms): 9 s on one H100.", "HSE06+D3(BJ) single points, with the search for lower states, in the DFT code (49 atoms): 83 s on one H100."]}